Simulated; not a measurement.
{"formula": "K2PtI6", "space_group": "P4/mnc", "property": "orbital make-up of the electronic states", "method": {"name": "r²SCAN+rVV10, with Löwdin's projections of the states", "program": "our DFT code", "known_error": "In our tests on 61 crystals, our DFT code and VASP agreed within 0.05 eV on a centre and 1 point on a share nine times in ten, but another choice of orbitals often changes a share by 10 to 60% of itself, and typically moves a centre by 0.1 eV, or by 0.3 for an early metal's d and 0.7 for a metal's p."}, "notes": ["Our DFT code projects the states on free atoms' orbitals, made orthogonal by Löwdin's method, and our own script averages over energy, so counts and shares are approximate.", "A shell's centre is the mean energy of the middle 80% of its filled states, over all its element's atoms, and its marks are the means around their 10% and 90% points. Its count includes its share of the bonds, so a formally empty shell has one too.", "Energies are from the valence-band top, and states are counted down to −12 eV, or −17 for K 3p and I 5p. A shell may have gaps between its marks, so its centre is a mean and needn't be a level. Weight in a distant band can pull a mark far out, and the centre too.", "The shares of the highest filled and the lowest empty state are means over any states that are degenerate with them. Those within 0.3 eV can differ, since a flatter band nearby can outweigh that state.", "The rest of the states lies in shells that aren't named, such as most elements' outer s, or in no orbital, as between the atoms. Most metals' empty p shells aren't projected on, so their neighbours' counts and shares take in part of that weight.", "These states are calculated without spin–orbit coupling, which would split I 5p and Pt 5d.", "The remaining notes are on the crystal's structure and ground state.", "With spin–orbit coupling a gap in r²SCAN+rVV10 is usually too narrow, so it needn't be nearer the real one than the gap without."], "caution": "The crystal's structure or ground state is in some doubt; see the notes after the results.", "values": {"filled_shells": {"K 3p": {"electrons_per_atom": 6.0, "centre_eV": -13.1, "lower_mark_eV": -13.2, "upper_mark_eV": -13.0}, "Pt 5d": {"electrons_per_atom": 8.7, "centre_eV": -3.45, "lower_mark_eV": -4.4, "upper_mark_eV": -1.1}, "I 5p": {"electrons_per_atom": 5.3, "centre_eV": -1.63, "lower_mark_eV": -4.1, "upper_mark_eV": -0.3}}, "shares_within_0.3_eV_of_the_valence_band_top_percent": {"I 5p": 95, "Pt 5d": 3, "the rest": 1}, "shares_within_0.3_eV_of_the_conduction_band_bottom_percent": {"I 5p": 65, "Pt 5d": 30, "the rest": 6}, "shares_of_the_highest_filled_state_percent": {"I 5p": 99, "the rest": 1}, "shares_of_the_lowest_empty_state_percent": {"I 5p": 62, "Pt 5d": 31, "the rest": 7}}, "structure": {"cell": {"a": 7.511, "c": 11.8}, "sites": [["K", "4d", 0, 0.5, 0.25], ["Pt", "2a", 0, 0, 0], ["I", "4e", 0, 0, 0.228], ["I", "8h", 0.196, 0.3007, 0]], "relaxed_in": "r²SCAN+rVV10", "starting_structure": "a measured one from the Crystallography Open Database"}, "ground_state": {"method": "r²SCAN+rVV10", "program": "our DFT code", "energy_above_hull_meV_per_atom": 0, "magnetic_order": "none"}, "notes_on_the_results": {"notes": ["The highest energy at which K 3p holds most of the states is −13.01 eV, and the next band begins 0.10 eV above that.", "The remaining notes are on the crystal's structure and ground state.", "Learned potentials relaxed some other structures of this formula and put them higher, and DFT didn't calculate them, so one may still be lower.", "The ground state's band edges weren't searched for again with spin–orbit coupling, so its gap with that may be too wide.", "In our tests on compounds of Rh, Ir, Pd, Pt or Au with oxygen or a halogen, so narrow a gap in r²SCAN+rVV10 was typically 45 to 65% narrower than HSE06's, which may itself be too wide."]}, "run_times": {"this_property": ["Our DFT code, r²SCAN+rVV10 single point with density of states (18 atoms, 48 k-points, 320-point k-mesh for the density of states): 49 s on 16 vCPUs (AMD EPYC)."]}}